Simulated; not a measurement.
{"formula": "Ba2GaNbO6", "space_group": "Fm-3m", "property": "infrared spectrum", "method": {"name": "r²SCAN, from the harmonic vibrations at Γ and the Born charges", "program": "dft", "known_error": "In our tests of r²SCAN on 200 measured infrared and Raman lines of 41 crystals, half of the frequencies were within 1.6% and nine in ten within 7%, soft ones worst, but no intensity was compared with a measurement."}, "notes": ["By symmetry, the optical modes are A1g + Eg + 2T2g, seen in Raman spectra alone; 4T1u, seen in infrared spectra alone; and T1g + T2u, seen in neither.", "Only a few kinds of bond are examined in naming a mode's motion, so it may also stretch others.", "The lines are at their harmonic, transverse frequencies. Stability away from Γ wasn't calculated. Intensities are areas, averaged over directions and for a mole of the formula as it's written. A relative one has the largest as 100, and is null where symmetry forbids the line. Only the main shares of the kinetic energy are given.", "The remaining notes are on the crystal's structure and ground state.", "In a wide-gap oxide of Ti, V, Nb, Ta, Mo or W, the gap in r²SCAN is typically 0 to 15% below the measured edge of absorption, by our tests."], "structure": {"cell": {"a": 8.064}, "sites": [["Ba", "8c", 0.25, 0.25, 0.25], ["Ga", "4a", 0, 0, 0], ["Nb", "4b", 0.5, 0.5, 0.5], ["O", "24e", 0.2516, 0, 0]], "relaxed_in": "r²SCAN", "starting_structure": "a calculated one from the Alexandria database"}, "values": {"infrared_active_lines": 4, "strongest_line_cm-1": 205, "its_intensity_km_per_mol": 7521, "total_intensity_km_per_mol": 12083, "highest_polar_longitudinal_frequency_cm-1": 678, "lines": [{"frequency_cm-1": 131, "symmetry": "T2g", "relative_intensity": null, "raman_active": true, "kinetic_energy": "Ba 100%"}, {"frequency_cm-1": 157, "symmetry": "T1u", "relative_intensity": 4, "raman_active": false, "kinetic_energy": "Ba 48%, Ga 21%, Nb 16%"}, {"frequency_cm-1": 173, "symmetry": "T1g", "relative_intensity": null, "raman_active": false, "kinetic_energy": "O 100%"}, {"frequency_cm-1": 205, "symmetry": "T1u", "relative_intensity": 100, "raman_active": false, "kinetic_energy": "O 51%, Ga 48%", "motion": "stretches Ga–O"}, {"frequency_cm-1": 291, "symmetry": "T2u", "relative_intensity": null, "raman_active": false, "kinetic_energy": "O 100%"}, {"frequency_cm-1": 317, "symmetry": "T1u", "relative_intensity": 28, "raman_active": false, "kinetic_energy": "Nb 63%, O 20%, Ga 17%"}, {"frequency_cm-1": 423, "symmetry": "T2g", "relative_intensity": null, "raman_active": true, "kinetic_energy": "O 100%"}, {"frequency_cm-1": 448, "symmetry": "Eg", "relative_intensity": null, "raman_active": true, "kinetic_energy": "O 100%", "motion": "stretches Nb–O and Ga–O"}, {"frequency_cm-1": 534, "symmetry": "T1u", "relative_intensity": 28, "raman_active": false, "kinetic_energy": "O 97%", "motion": "stretches Nb–O and Ga–O"}, {"frequency_cm-1": 769, "symmetry": "A1g", "relative_intensity": null, "raman_active": true, "kinetic_energy": "O 100%", "motion": "stretches Nb–O and Ga–O"}]}, "ground_state": {"method": "r²SCAN", "program": "dft", "energy_above_hull_meV_per_atom": 0, "magnetic_order": "none"}, "notes_on_the_results": {"notes": ["The Born charges, as means over directions and each element's atoms, are 2.78 for Ba, 4.46 for Ga, 6.57 for Nb and −2.77 for O. A line's dipole needn't follow from the mean Born charges, since their principal values run from −4.23 to −2.03 for O. A flat surface's strongest phonon polariton, at which the permittivity is −1, lies at 642 cm⁻¹, and most of its motion is that of lines of higher frequency than the one at 205 cm⁻¹."]}, "run_times": {"this_property": ["r²SCAN DFPT Γ-point phonons, permittivity and Born charges with their ground state (10 atoms, 4×4×4 k-mesh, further k-points of its own for the field's response): 54 s on 4 vCPUs (Intel Xeon)."]}}